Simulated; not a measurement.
{"material": "NiSi on BeTe(001)", "family": "semiconductors under one contact", "design": {"semiconductor": "BeTe", "face": "(001)", "contact": "NiSi"}, "name": "NiSi on BeTe(001)", "semiconductor": "BeTe", "semiconductor_face": "(001)", "contact": "NiSi", "contact_structure": "MnP type", "contact_space_group": "Pnma", "spin": "none, so any magnetic order is left out", "terminating_element": null, "segregated_element": null, "method": "Periodic cells of alternating semiconductor and contact, each with two interfaces and its own orientation of the contact, which takes the strain. The learned potential PET-MAD chose each cell's endings and arrangement. Our DFT code then relaxed all but the semiconductor's middle in r²SCAN (PAW, 480 eV). A barrier joins r²SCAN's Fermi level to the bulk's HSE06 band edges through the electrostatic potential in that middle, with spin–orbit coupling in the valence edge. It and the interface energy are means of the cell's two interfaces. The interface energy is against the bulk semiconductor and the strained contact, whose strain energy is the learned potential's, at the chemical potentials given, and against the pure element for any added atoms. A relaxation has settled once its forces are under 0.12 eV/Å and the next step promises under 0.03 eV, or once they are under 0.35 eV/Å and two steps have gained under 0.03 eV.", "check_against_measurements": {"summary": "The calculated electron barriers were compared with 84 published values, for cleanly laid metals and a few silicides on 16 semiconductors, and their difference between two semiconductors under one contact was 0.42 eV off (root mean square), or 0.38 eV without two partly finished cases. Diamond, SiC, GaN and ZnO were then set aside, as their barriers had been 0.6 to 1.2 eV off in separate checks of changing the contact, and on the other eleven it was 0.30 eV off, against 0.58 eV for predicting none, with barriers that were 0.16 eV too low on average, and nearly 0.4 eV on ZnS, ZnTe and CdTe. The difference between two contacts on one III–V crystal was worse than predicting none, and so was that between two nitrides or other such compounds on Si or Ge. On Ge, counting a later comparison, six of the seven contacts that were calculated under 0.35 eV measure 0.49 to 0.60. The ordered alloys, InAs, GaSb, AlSb, AlP, BP, BAs, BeTe, CdSe, the polar faces of CdS, compound contacts on any of these but Si and Ge, hole barriers, interface energies and the effect of changing the face are unchecked.", "properties": {"electron barrier": {"bar": "missed, with an error in a change of 0.42 eV, against a bar of 0.40 and 1.50 for predicting no change, once two partly finished cases are counted", "least_change_taken_as_resolved": "0.45 eV"}}, "failed": {"a barrier's change between two contacts on one III–V crystal": "an error in a change of 0.22 eV, against a bar of 0.40 and 0.17 for predicting no change", "a barrier's change between two nitrides or other such compounds on Si or Ge": "an error in a change of 0.36 eV, against a bar of 0.40 and 0.26 for predicting no change"}}, "notes": ["every interface is clean and at 0 K; the search lets the outer 3 to 4 Å of each crystal mix, which for a reactive metal can take up most or all of the contact, as that may be only 11 Å thick", "the search is short and can miss the lowest arrangement, and the barriers have no image lowering or band bending", "the k-mesh is shifted to leave out the zone's centre, so states at a band's very edge aren't sampled; a negative barrier means that the Fermi level lies in the band, and its size is rough", "VASP supplied the band edges' small steps from the k-mesh to the true extrema, and the spin–orbit shift"], "caution": "Some of these results are doubtful; see the notes after them.", "electron_barrier_eV": 1.88, "hole_barrier_eV": 0.53, "hse06_band_gap_eV": 2.41, "interface_energy_J_per_m2": 1.63, "values_are": "means over the cells", "cells_without_a_result": 0, "barrier_standard_error_eV": 0.24, "barrier_standard_error_is": "from the difference between a cell's two interfaces", "chemical_potentials_against_the_elements_eV": {"Be": -0.47, "Te": -0.47, "Ni": -0.48, "Si": -0.48}, "cells": [{"contact_face": "(100)", "contact_strains_percent": [1.6, 1.5], "area_angstrom2": 96.1, "formula": "Be48Ni70Si60Te54", "electron_barrier_eV": 1.69, "hole_barrier_eV": 0.72, "interface_energy_J_per_m2": 1.6, "rough_electron_barriers_at_the_semiconductors_upper_and_lower_faces_from_the_field_in_its_middle_eV": [1.34, 2.05], "k_mesh": [6, 2, 1], "largest_force_eV_per_angstrom": 0.093, "relaxation_settled": true, "thickest_mixed_layer_angstrom": 0.0, "contact_atoms": 130, "contact_atoms_over_3.6_angstrom_from_the_semiconductors": 98, "structure_from_the_learned_potential": {"lattice_angstrom": [[4.002, 4.002, 0.0], [-12.007, 12.007, 0.0], [4.234, -0.447, 41.389]], "species": ["Ni", "Ni", "Ni", "Ni", "Ni", "Ni", "Ni", "Ni", "Ni", "Ni", "Si", "Si", "Si", "Si", "Si", "Si", "Si", "Si", "Si", "Si", "Ni", "Ni", "Ni", "Ni", "Ni", "Ni", "Ni", "Ni", "Ni", "Ni", "Be", "Te", "Te", "Te", "Te", "Te", "Te", "Be", "Be", "Be", "Be", "Be", "Te", "Te", "Te", "Te", "Te", "Te", "Be", "Be", "Be", "Be", "Be", "Be", "Te", "Te", "Te", "Te", "Te", "Te", "Be", "Be", "Be", "Be", "Be", "Be", "Te", "Te", "Te", "Te", "Te", "Te", "Be", "Be", "Be", "Be", "Be", "Be", "Te", "Te", "Te", "Te", "Te", "Te", "Be", "Be", "Be", "Be", "Be", "Be", "Te", "Te", "Te", "Te", "Te", "Te", "Be", "Be", "Be", "Be", "Be", "Be", "Te", "Te", "Te", "Te", "Te", "Te", "Be", "Be", "Be", "Be", "Be", "Be", "Te", "Te", "Te", "Te", "Te", "Te", "Be", "Be", "Be", "Be", "Be", "Be", "Te", "Te", "Te", "Te", "Te", "Te", "Ni", "Ni", "Ni", "Ni", "Ni", "Ni", "Ni", "Ni", "Ni", "Ni", "Si", "Si", "Si", "Si", "Si", "Si", "Si", "Si", "Si", "Si", "Ni", "Ni", "Ni", "Ni", "Ni", "Ni", "Ni", "Ni", "Ni", "Ni", "Si", "Si", "Si", "Si", "Si", "Si", "Si", "Si", "Si", "Si", "Ni", "Ni", "Ni", "Ni", "Ni", "Ni", "Ni", "Ni", "Ni", "Ni", "Si", "Si", "Si", "Si", "Si", "Si", "Si", "Si", "Si", "Si", "Ni", "Ni", "Ni", "Ni", "Ni", "Ni", "Ni", "Ni", "Ni", "Ni", "Si", "Si", "Si", "Si", "Si", "Si", "Si", "Si", "Si", "Si", "Ni", "Ni", "Ni", "Ni", "Ni", "Ni", "Ni", "Ni", "Ni", "Ni", "Si", "Si", "Si", "Si", "Si", "Si", "Si", "Si", "Si", "Si"], "cartesian_positions_angstrom": [[-4.79, 5.301, -15.786], [-2.33, 2.854, -15.761], [-9.494, 10.111, -15.659], [-7.128, 7.668, -15.666], [0.031, 0.57, -15.636], [-1.992, 5.607, -15.685], [-9.195, 12.902, -15.619], [-6.767, 10.42, -15.583], [-4.404, 8.044, -15.596], [0.369, 3.277, -15.569], [-0.482, 7.21, -14.884], [-7.559, 14.49, -14.762], [-5.24, 12.036, -14.686], [-2.793, 9.567, -14.586], [2.001, 4.781, -14.561], [-3.612, 6.357, -14.174], [-8.395, 11.266, -14.022], [-1.374, 3.986, -14.049], [1.158, 1.72, -13.994], [-5.99, 8.726, -13.988], [1.041, 6.502, -13.416], [-1.022, 8.735, -13.338], [-8.742, 13.389, -13.273], [-3.618, 11.308, -13.27], [-6.034, 13.608, -13.175], [-1.575, 6.108, -13.241], [-6.25, 10.816, -13.125], [3.774, 3.995, -13.127], [-3.891, 8.285, -13.062], [0.644, 3.809, -13.02], [-7.522, 12.113, -11.96], [-7.95, 9.794, -11.442], [-4.105, 6.155, -11.399], [0.025, 1.941, -11.356], [0.085, 5.752, -11.285], [-4.053, 10.003, -11.206], [-7.914, 14.306, -11.141], [-2.05, 5.974, -10.022], [-1.938, 2.02, -9.857], [-10.05, 13.959, -9.791], [-6.043, 6.06, -9.843], [-6.039, 9.996, -9.748], [-1.99, 7.978, -8.556], [-6.027, 12.042, -8.545], [-2.009, 4.032, -8.518], [-9.97, 11.972, -8.508], [2.018, 4.026, -8.463], [-6.022, 7.982, -8.411], [-7.995, 12.013, -7.104], [-11.916, 12.021, -7.08], [-4.099, 11.991, -7.07], [-0.01, 7.997, -7.091], [0.01, 4.021, -7.065], [-3.99, 7.996, -7.064], [-8.01, 9.999, -5.654], [-7.998, 14.018, -5.652], [-3.996, 5.987, -5.67], [-3.996, 9.986, -5.651], [-0.006, 2.021, -5.659], [-0.005, 6.017, -5.663], [-2.001, 10.006, -4.245], [-6.004, 10.006, -4.245], [2.001, 6.004, -4.245], [-2.001, 6.004, -4.245], [-6.004, 14.008, -4.245], [2.001, 2.001, -4.245], [-6.004, 8.005, -2.83], [-6.004, 12.007, -2.83], [-2.001, 4.002, -2.83], [-2.001, 8.005, -2.83], [-10.006, 12.007, -2.83], [2.001, 4.002, -2.83], [0.0, 8.005, -1.415], [-4.002, 8.005, -1.415], [4.002, 4.002, -1.415], [0.0, 4.002, -1.415], [-4.002, 12.007, -1.415], [-8.005, 12.007, -1.415], [-4.002, 6.004, 0.0], [-4.002, 10.006, 0.0], [0.0, 2.001, 0.0], [0.0, 6.004, 0.0], [-8.005, 10.006, 0.0], [-8.005, 14.008, 0.0], [2.001, 6.004, 1.415], [-2.001, 6.004, 1.415], [-6.004, 14.008, 1.415], [2.001, 2.001, 1.415], [-2.001, 10.006, 1.415], [-6.004, 10.006, 1.415], [-2.001, 4.002, 2.83], [-2.001, 8.005, 2.83], [-10.006, 12.007, 2.83], [2.001, 4.002, 2.83], [-6.004, 8.005, 2.83], [-6.004, 12.007, 2.83], [4.002, 4.002, 4.245], [0.0, 4.002, 4.245], [-4.002, 12.007, 4.245], [-8.005, 12.007, 4.245], [0.0, 8.005, 4.245], [-4.002, 8.005, 4.245], [0.004, 1.999, 5.664], [-0.003, 6.006, 5.662], [-8.012, 10.008, 5.664], [-7.999, 14.009, 5.675], [-4.006, 5.997, 5.656], [-4.004, 10.004, 5.676], [-2.014, 5.99, 7.058], [-6.022, 10.016, 7.073], [-1.999, 2.029, 7.063], [-10.005, 13.994, 7.076], [-1.991, 9.988, 7.076], [-10.0, 10.023, 7.088], [1.979, 4.019, 8.446], [-6.002, 8.002, 8.476], [-1.994, 7.958, 8.493], [-6.028, 12.025, 8.515], [-2.004, 4.022, 8.528], [-9.989, 12.002, 8.548], [3.947, 4.053, 9.842], [-4.025, 11.959, 9.865], [-3.984, 8.047, 9.887], [0.023, 4.05, 9.904], [-0.013, 7.924, 9.94], [-7.983, 12.067, 10.022], [-4.235, 5.979, 11.202], [0.0, 2.035, 11.229], [-7.773, 9.938, 11.272], [-3.953, 9.999, 11.359], [-8.159, 14.125, 11.382], [0.304, 5.986, 11.498], [-5.842, 9.401, 13.01], [1.72, 1.94, 13.046], [-1.034, 4.488, 13.109], [-6.025, 6.2, 13.12], [-1.585, 1.712, 13.148], [-8.153, 11.639, 13.224], [-3.769, 4.095, 13.25], [-3.324, 6.716, 13.304], [-10.793, 11.098, 13.33], [-8.548, 9.022, 13.41], [1.089, 4.02, 13.978], [-3.761, 8.834, 13.996], [-6.031, 11.428, 14.035], [-1.268, 6.51, 14.067], [-8.394, 13.667, 14.18], [0.313, 0.892, 14.491], [-6.824, 8.038, 14.535], [-2.099, 3.327, 14.682], [-4.526, 5.635, 14.804], [-9.264, 10.549, 14.871], [-5.319, 9.681, 15.551], [1.881, 2.476, 15.555], [-0.492, 4.849, 15.596], [2.251, 5.204, 15.6], [-7.646, 12.046, 15.669], [-2.629, 10.027, 15.622], [-2.941, 7.251, 15.647], [-0.157, 7.569, 15.725], [-4.902, 12.393, 15.745], [-7.359, 14.89, 15.759], [-2.589, 5.152, 16.579], [-5.051, 7.583, 16.537], [-7.37, 9.938, 16.578], [-9.782, 12.417, 16.598], [-0.207, 2.743, 16.507], [0.613, 5.94, 17.245], [-1.817, 8.382, 17.241], [-4.215, 10.737, 17.256], [-6.563, 13.188, 17.281], [2.969, 3.58, 17.235], [-0.952, 4.388, 18.12], [-3.382, 6.814, 18.122], [-5.759, 9.189, 18.138], [-8.139, 11.609, 18.142], [1.427, 2.016, 18.111], [-3.721, 4.044, 18.211], [-6.12, 6.465, 18.199], [-8.482, 8.84, 18.234], [-10.925, 11.277, 18.218], [-1.301, 1.662, 18.181], [-1.283, 6.492, 19.072], [-3.666, 8.908, 19.091], [-6.053, 11.292, 19.101], [-8.474, 13.701, 19.077], [1.138, 4.103, 19.079], [-2.074, 3.294, 19.764], [-4.479, 5.702, 19.767], [-6.857, 8.098, 19.804], [-9.262, 10.497, 19.769], [0.332, 0.9, 19.771], [-0.514, 4.859, 20.636], [-2.917, 7.264, 20.647], [-5.3, 9.661, 20.676], [-7.695, 12.056, 20.656], [1.9, 2.452, 20.636], [-0.172, 7.608, 20.718], [-2.566, 10.006, 20.743], [-4.954, 12.407, 20.751], [-7.356, 14.807, 20.721], [2.24, 5.207, 20.718], [-2.616, 5.169, 21.592], [-5.01, 7.563, 21.627], [-7.398, 9.966, 21.635], [-9.792, 12.358, 21.592], [-0.198, 2.762, 21.598], [0.594, 5.972, 22.279], [-1.815, 8.363, 22.298], [-4.2, 10.769, 22.33], [-6.598, 13.162, 22.306], [3.014, 3.557, 22.277], [-0.975, 4.414, 23.137], [-3.373, 6.799, 23.187], [-5.753, 9.209, 23.209], [-8.161, 11.611, 23.196], [1.458, 1.981, 23.143], [-3.724, 4.068, 23.243], [-6.102, 6.45, 23.275], [-8.51, 8.869, 23.283], [-10.897, 11.259, 23.247], [-1.314, 1.641, 23.223], [-1.277, 6.52, 24.114], [-3.648, 8.886, 24.157], [-6.079, 11.308, 24.175], [-8.448, 13.717, 24.121], [1.121, 4.067, 24.081], [-2.107, 3.282, 24.761], [-4.451, 5.687, 24.856], [-6.859, 8.081, 24.851], [-9.294, 10.544, 24.855], [0.348, 0.874, 24.792]]}, "structure_relaxed_in_r2scan": {"lattice_angstrom": [[4.002, 4.002, 0.0], [-12.007, 12.007, 0.0], [4.209, -0.433, 41.354]], "species": ["Ni", "Ni", "Ni", "Ni", "Ni", "Ni", "Ni", "Ni", "Ni", "Ni", "Si", "Si", "Si", "Si", "Si", "Si", "Si", "Si", "Si", "Si", "Ni", "Ni", "Ni", "Ni", "Ni", "Ni", "Ni", "Ni", "Ni", "Ni", "Be", "Te", "Te", "Te", "Te", "Te", "Te", "Be", "Be", "Be", "Be", "Be", "Te", "Te", "Te", "Te", "Te", "Te", "Be", "Be", "Be", "Be", "Be", "Be", "Te", "Te", "Te", "Te", "Te", "Te", "Be", "Be", "Be", "Be", "Be", "Be", "Te", "Te", "Te", "Te", "Te", "Te", "Be", "Be", "Be", "Be", "Be", "Be", "Te", "Te", "Te", "Te", "Te", "Te", "Be", "Be", "Be", "Be", "Be", "Be", "Te", "Te", "Te", "Te", "Te", "Te", "Be", "Be", "Be", "Be", "Be", "Be", "Te", "Te", "Te", "Te", "Te", "Te", "Be", "Be", "Be", "Be", "Be", "Be", "Te", "Te", "Te", "Te", "Te", "Te", "Be", "Be", "Be", "Be", "Be", "Be", "Te", "Te", "Te", "Te", "Te", "Te", "Ni", "Ni", "Ni", "Ni", "Ni", "Ni", "Ni", "Ni", "Ni", "Ni", "Si", "Si", "Si", "Si", "Si", "Si", "Si", "Si", "Si", "Si", "Ni", "Ni", "Ni", "Ni", "Ni", "Ni", "Ni", "Ni", "Ni", "Ni", "Si", "Si", "Si", "Si", "Si", "Si", "Si", "Si", "Si", "Si", "Ni", "Ni", "Ni", "Ni", "Ni", "Ni", "Ni", "Ni", "Ni", "Ni", "Si", "Si", "Si", "Si", "Si", "Si", "Si", "Si", "Si", "Si", "Ni", "Ni", "Ni", "Ni", "Ni", "Ni", "Ni", "Ni", "Ni", "Ni", "Si", "Si", "Si", "Si", "Si", "Si", "Si", "Si", "Si", "Si", "Ni", "Ni", "Ni", "Ni", "Ni", "Ni", "Ni", "Ni", "Ni", "Ni", "Si", "Si", "Si", "Si", "Si", "Si", "Si", "Si", "Si", "Si"], "cartesian_positions_angstrom": [[-4.758, 5.285, -15.774], [-2.308, 2.837, -15.739], [-9.45, 10.1, -15.668], [-7.093, 7.649, -15.666], [0.07, 0.556, -15.621], [-1.97, 5.593, -15.67], [-9.154, 12.889, -15.621], [-6.733, 10.392, -15.589], [-4.389, 8.016, -15.588], [0.387, 3.26, -15.55], [-0.454, 7.193, -14.856], [-7.499, 14.486, -14.75], [-5.208, 12.027, -14.681], [-2.764, 9.515, -14.561], [2.026, 4.744, -14.556], [-3.601, 6.319, -14.142], [-8.377, 11.258, -14.001], [-1.366, 3.987, -14.021], [1.208, 1.703, -13.972], [-5.969, 8.707, -13.925], [1.083, 6.458, -13.394], [-1.01, 8.701, -13.309], [-8.693, 13.394, -13.286], [-3.585, 11.237, -13.308], [-5.95, 13.609, -13.197], [-1.564, 6.112, -13.218], [-6.268, 10.838, -13.147], [3.78, 4.015, -13.116], [-3.872, 8.238, -13.044], [0.638, 3.805, -13.01], [-7.398, 12.199, -11.926], [-7.985, 9.958, -11.396], [-4.139, 6.14, -11.384], [-0.007, 1.952, -11.359], [0.072, 5.76, -11.275], [-4.059, 10.021, -11.222], [-8.025, 14.324, -11.124], [-2.08, 5.975, -10.02], [-1.954, 2.023, -9.85], [-10.09, 14.004, -9.787], [-6.061, 6.052, -9.845], [-6.013, 9.989, -9.741], [-2.003, 7.974, -8.559], [-6.031, 12.039, -8.529], [-2.027, 4.033, -8.516], [-9.989, 11.993, -8.513], [1.988, 4.038, -8.443], [-6.042, 7.979, -8.416], [-8.006, 12.015, -7.107], [-11.932, 12.022, -7.08], [-4.103, 11.994, -7.064], [-0.025, 7.997, -7.09], [-0.014, 4.03, -7.058], [-4.002, 7.994, -7.072], [-8.018, 10.007, -5.655], [-7.999, 14.017, -5.656], [-4.002, 5.99, -5.668], [-3.999, 9.988, -5.651], [-0.01, 2.021, -5.657], [-0.01, 6.02, -5.655], [-2.001, 10.006, -4.245], [-6.004, 10.006, -4.245], [2.001, 6.004, -4.245], [-2.001, 6.004, -4.245], [-6.004, 14.008, -4.245], [2.001, 2.001, -4.245], [-6.004, 8.005, -2.83], [-6.004, 12.007, -2.83], [-2.001, 4.002, -2.83], [-2.001, 8.005, -2.83], [-10.006, 12.007, -2.83], [2.001, 4.002, -2.83], [0.0, 8.005, -1.415], [-4.002, 8.005, -1.415], [4.002, 4.002, -1.415], [0.0, 4.002, -1.415], [-4.002, 12.007, -1.415], [-8.005, 12.007, -1.415], [-4.002, 6.004, 0.0], [-4.002, 10.006, 0.0], [0.0, 2.001, 0.0], [0.0, 6.004, 0.0], [-8.005, 10.006, 0.0], [-8.005, 14.008, 0.0], [2.001, 6.004, 1.415], [-2.001, 6.004, 1.415], [-6.004, 14.008, 1.415], [2.001, 2.001, 1.415], [-2.001, 10.006, 1.415], [-6.004, 10.006, 1.415], [-2.001, 4.002, 2.83], [-2.001, 8.005, 2.83], [-10.006, 12.007, 2.83], [2.001, 4.002, 2.83], [-6.004, 8.005, 2.83], [-6.004, 12.007, 2.83], [4.002, 4.002, 4.245], [0.0, 4.002, 4.245], [-4.002, 12.007, 4.245], [-8.005, 12.007, 4.245], [0.0, 8.005, 4.245], [-4.002, 8.005, 4.245], [0.002, 2.003, 5.672], [-0.008, 6.009, 5.667], [-8.016, 10.013, 5.663], [-8.001, 14.015, 5.678], [-4.01, 6.0, 5.661], [-4.008, 10.007, 5.676], [-2.019, 5.992, 7.071], [-6.029, 10.031, 7.071], [-2.007, 2.031, 7.073], [-10.003, 14.009, 7.091], [-1.996, 9.995, 7.081], [-10.001, 10.036, 7.096], [1.975, 4.038, 8.467], [-6.019, 8.022, 8.468], [-2.007, 7.968, 8.502], [-6.031, 12.037, 8.518], [-2.021, 4.026, 8.539], [-9.982, 12.018, 8.558], [3.955, 4.073, 9.862], [-4.03, 11.963, 9.873], [-4.014, 8.074, 9.88], [0.0, 4.039, 9.924], [-0.034, 7.952, 9.958], [-7.978, 12.092, 10.032], [-4.232, 6.022, 11.197], [0.006, 2.046, 11.27], [-7.785, 9.947, 11.28], [-3.964, 10.015, 11.365], [-8.11, 14.161, 11.373], [0.261, 5.997, 11.504], [-5.834, 9.411, 13.016], [1.78, 1.951, 13.03], [-1.037, 4.462, 13.103], [-6.036, 6.214, 13.118], [-1.614, 1.709, 13.146], [-8.155, 11.636, 13.218], [-3.804, 4.057, 13.277], [-3.342, 6.695, 13.311], [-10.763, 11.119, 13.32], [-8.516, 9.012, 13.412], [1.112, 3.996, 13.934], [-3.759, 8.815, 13.996], [-6.025, 11.434, 14.014], [-1.289, 6.466, 14.085], [-8.351, 13.67, 14.161], [0.327, 0.904, 14.436], [-6.801, 8.03, 14.536], [-2.101, 3.307, 14.69], [-4.534, 5.618, 14.812], [-9.263, 10.545, 14.866], [-5.315, 9.686, 15.557], [1.896, 2.476, 15.553], [-0.463, 4.82, 15.589], [2.27, 5.177, 15.598], [-7.639, 12.039, 15.666], [-2.629, 10.012, 15.63], [-2.95, 7.231, 15.652], [-0.158, 7.554, 15.723], [-4.895, 12.388, 15.747], [-7.365, 14.896, 15.753], [-2.56, 5.14, 16.578], [-5.045, 7.59, 16.543], [-7.359, 9.946, 16.582], [-9.771, 12.42, 16.585], [-0.187, 2.733, 16.508], [0.621, 5.931, 17.251], [-1.806, 8.376, 17.248], [-4.207, 10.741, 17.272], [-6.56, 13.193, 17.286], [2.988, 3.579, 17.249], [-0.949, 4.374, 18.123], [-3.377, 6.801, 18.116], [-5.761, 9.186, 18.134], [-8.143, 11.611, 18.14], [1.435, 2.003, 18.107], [-3.715, 4.036, 18.195], [-6.115, 6.46, 18.194], [-8.481, 8.847, 18.227], [-10.91, 11.277, 18.208], [-1.293, 1.662, 18.169], [-1.283, 6.47, 19.064], [-3.669, 8.896, 19.079], [-6.06, 11.287, 19.091], [-8.477, 13.694, 19.072], [1.139, 4.089, 19.066], [-2.077, 3.279, 19.759], [-4.479, 5.688, 19.76], [-6.862, 8.09, 19.8], [-9.262, 10.495, 19.772], [0.33, 0.897, 19.765], [-0.51, 4.849, 20.637], [-2.914, 7.262, 20.636], [-5.299, 9.664, 20.662], [-7.692, 12.061, 20.653], [1.907, 2.451, 20.637], [-0.17, 7.597, 20.7], [-2.562, 9.997, 20.732], [-4.954, 12.406, 20.736], [-7.358, 14.808, 20.704], [2.241, 5.196, 20.704], [-2.611, 5.171, 21.572], [-5.001, 7.566, 21.605], [-7.389, 9.975, 21.617], [-9.783, 12.363, 21.578], [-0.188, 2.755, 21.58], [0.605, 5.975, 22.263], [-1.802, 8.364, 22.283], [-4.188, 10.778, 22.308], [-6.59, 13.172, 22.295], [3.023, 3.56, 22.275], [-0.974, 4.402, 23.12], [-3.378, 6.796, 23.173], [-5.752, 9.207, 23.186], [-8.159, 11.609, 23.189], [1.453, 1.973, 23.137], [-3.715, 4.063, 23.225], [-6.095, 6.449, 23.256], [-8.501, 8.873, 23.262], [-10.889, 11.262, 23.232], [-1.312, 1.644, 23.208], [-1.282, 6.501, 24.077], [-3.65, 8.883, 24.119], [-6.076, 11.301, 24.146], [-8.449, 13.711, 24.093], [1.118, 4.057, 24.052], [-2.113, 3.277, 24.746], [-4.454, 5.673, 24.835], [-6.854, 8.073, 24.824], [-9.297, 10.54, 24.837], [0.336, 0.862, 24.772]]}}, {"contact_face": "(100)", "contact_strains_percent": [5.1, -1.9], "area_angstrom2": 96.1, "formula": "Be48Ni59Si50Te54", "electron_barrier_eV": 1.94, "hole_barrier_eV": 0.47, "interface_energy_J_per_m2": 1.6, "k_mesh": [4, 4, 1], "largest_force_eV_per_angstrom": 0.076, "relaxation_settled": true, "thickest_mixed_layer_angstrom": 0.9, "contact_atoms": 109, "contact_atoms_over_3.6_angstrom_from_the_semiconductors": 69, "structure_from_the_learned_potential": {"lattice_angstrom": [[4.002, 8.005, 0.0], [-8.005, 8.005, 0.0], [-2.117, -2.061, 38.659]], "species": ["Ni", "Ni", "Ni", "Ni", "Ni", "Ni", "Ni", "Ni", "Ni", "Ni", "Si", "Si", "Si", "Si", "Si", "Si", "Si", "Si", "Si", "Si", "Ni", "Ni", "Ni", "Ni", "Ni", "Ni", "Ni", "Ni", "Ni", "Ni", "Be", "Te", "Te", "Te", "Te", "Te", "Te", "Be", "Be", "Be", "Be", "Be", "Te", "Te", "Te", "Te", "Te", "Te", "Be", "Be", "Be", "Be", "Be", "Be", "Te", "Te", "Te", "Te", "Te", "Te", "Be", "Be", "Be", "Be", "Be", "Be", "Te", "Te", "Te", "Te", "Te", "Te", "Be", "Be", "Be", "Be", "Be", "Be", "Te", "Te", "Te", "Te", "Te", "Te", "Be", "Be", "Be", "Be", "Be", "Be", "Te", "Te", "Te", "Te", "Te", "Te", "Be", "Be", "Be", "Be", "Be", "Be", "Te", "Te", "Te", "Te", "Te", "Te", "Be", "Be", "Be", "Be", "Be", "Be", "Te", "Te", "Te", "Te", "Te", "Te", "Be", "Be", "Be", "Be", "Be", "Te", "Te", "Te", "Te", "Te", "Te", "Ni", "Ni", "Ni", "Ni", "Ni", "Ni", "Ni", "Ni", "Ni", "Si", "Be", "Si", "Si", "Si", "Si", "Si", "Si", "Si", "Si", "Si", "Ni", "Ni", "Ni", "Ni", "Ni", "Ni", "Ni", "Ni", "Ni", "Ni", "Si", "Si", "Si", "Si", "Si", "Si", "Si", "Si", "Si", "Si", "Ni", "Ni", "Ni", "Ni", "Ni", "Ni", "Ni", "Ni", "Ni", "Ni", "Si", "Si", "Si", "Si", "Si", "Si", "Si", "Si", "Si", "Si", "Ni", "Ni", "Ni", "Ni", "Ni", "Ni", "Ni", "Ni", "Ni", "Ni", "Si", "Si", "Si", "Si", "Si", "Si", "Si", "Si", "Si", "Si"], "cartesian_positions_angstrom": [[-5.866, 5.942, -15.633], [-6.67, 9.24, -15.64], [-1.022, 10.803, -15.575], [0.558, 4.418, -15.59], [-0.237, 7.685, -15.578], [-3.233, 5.042, -15.558], [2.327, 6.645, -15.557], [1.506, 9.915, -15.513], [-4.074, 8.317, -15.497], [-4.875, 11.451, -15.485], [-3.519, 15.273, -14.718], [-0.372, 2.484, -14.676], [-2.73, 12.032, -14.593], [-1.983, 8.882, -14.54], [-1.044, 5.747, -14.551], [-4.322, 6.4, -14.061], [1.343, 8.091, -13.948], [0.487, 11.353, -13.854], [1.982, 4.884, -13.88], [-5.204, 9.719, -13.868], [-7.341, 8.978, -13.242], [-2.503, 13.893, -13.201], [2.979, 6.794, -13.158], [-1.663, 10.685, -13.118], [-0.098, 4.142, -13.097], [-0.773, 7.634, -13.082], [-2.637, 5.312, -13.056], [-1.835, 2.024, -13.013], [-4.29, 11.752, -12.992], [-3.563, 8.216, -12.969], [-5.664, 7.804, -12.593], [-0.032, 9.654, -11.47], [-0.184, 5.927, -11.324], [-4.209, 6.11, -11.269], [0.138, 2.257, -11.244], [-4.053, 13.655, -11.218], [-3.794, 10.036, -11.212], [2.035, 9.988, -10.004], [1.887, 6.004, -9.937], [-2.087, 5.986, -9.838], [-5.869, 10.039, -9.733], [-1.88, 10.042, -9.69], [2.012, 8.01, -8.561], [-5.997, 7.979, -8.563], [-2.076, 3.956, -8.518], [-1.947, 12.076, -8.512], [2.009, 4.062, -8.447], [-2.011, 7.973, -8.444], [-7.944, 8.021, -7.123], [-0.032, 3.986, -7.085], [-3.922, 12.02, -7.081], [0.019, 7.993, -7.077], [-4.076, 8.028, -7.074], [-0.054, 11.982, -7.051], [-0.008, 1.996, -5.668], [-0.002, 5.991, -5.67], [0.002, 9.983, -5.652], [-4.001, 6.005, -5.663], [-4.003, 10.024, -5.658], [-3.992, 14.024, -5.67], [-2.001, 14.008, -4.245], [-6.004, 10.006, -4.245], [2.001, 6.004, -4.245], [-2.001, 2.001, -4.245], [-2.001, 6.004, -4.245], [-2.001, 10.006, -4.245], [-6.004, 8.005, -2.83], [-6.004, 12.007, -2.83], [2.001, 8.005, -2.83], [-2.001, 4.002, -2.83], [-2.001, 8.005, -2.83], [-2.001, 12.007, -2.83], [-4.002, 4.002, -1.415], [-4.002, 8.005, -1.415], [-4.002, 12.007, -1.415], [0.0, 0.0, -1.415], [0.0, 4.002, -1.415], [0.0, 8.005, -1.415], [-4.002, 6.004, 0.0], [-4.002, 10.006, 0.0], [-4.002, 14.008, 0.0], [0.0, 2.001, 0.0], [0.0, 6.004, 0.0], [0.0, 10.006, 0.0], [-2.001, 2.001, 1.415], [-2.001, 6.004, 1.415], [-2.001, 10.006, 1.415], [-6.004, 6.004, 1.415], [-6.004, 10.006, 1.415], [2.001, 6.004, 1.415], [-2.001, 4.002, 2.83], [-2.001, 8.005, 2.83], [-2.001, 12.007, 2.83], [-6.004, 8.005, 2.83], [-6.004, 12.007, 2.83], [2.001, 8.005, 2.83], [0.0, 0.0, 4.245], [0.0, 4.002, 4.245], [0.0, 8.005, 4.245], [-4.002, 4.002, 4.245], [-4.002, 8.005, 4.245], [-4.002, 12.007, 4.245], [-0.004, 1.997, 5.669], [-0.008, 6.0, 5.65], [-0.008, 9.999, 5.658], [-3.989, 6.007, 5.653], [-4.009, 10.006, 5.67], [-3.996, 14.01, 5.671], [-2.0, 6.016, 7.064], [1.983, 9.984, 7.071], [1.983, 5.916, 7.076], [-1.998, 10.056, 7.095], [-5.969, 5.969, 7.09], [-6.019, 10.081, 7.11], [-2.009, 4.01, 8.464], [-2.029, 12.008, 8.515], [1.936, 7.938, 8.478], [-5.968, 8.02, 8.495], [-1.988, 8.013, 8.531], [-5.942, 12.025, 8.554], [-0.026, 11.948, 9.772], [0.022, 4.048, 9.771], [-4.041, 15.94, 9.777], [-3.974, 8.02, 9.945], [-0.023, 7.847, 9.989], [0.043, 1.956, 11.071], [-3.967, 13.904, 11.256], [-3.392, 10.201, 11.254], [-4.218, 5.97, 11.281], [0.275, 9.984, 11.357], [-0.147, 5.889, 11.465], [-1.657, 2.175, 12.925], [-4.173, 11.926, 12.927], [-2.334, 5.718, 12.964], [-1.465, 10.836, 12.999], [-6.175, 6.286, 13.026], [-3.103, 8.512, 13.035], [3.316, 7.454, 13.032], [-0.597, 7.828, 13.12], [-7.0, 9.474, 13.232], [-4.788, 9.797, 13.739], [-6.23, 11.455, 13.789], [-3.225, 3.668, 13.774], [2.464, 5.53, 13.836], [1.487, 8.362, 13.916], [-4.083, 6.759, 13.962], [-2.479, 12.379, 14.404], [-1.644, 9.197, 14.592], [-0.212, 2.811, 14.576], [-0.843, 6.054, 14.584], [-7.171, 7.641, 14.626], [0.847, 4.748, 15.415], [1.757, 10.227, 15.439], [-4.595, 11.784, 15.41], [-2.983, 5.367, 15.459], [-0.768, 11.194, 15.463], [-3.78, 8.62, 15.493], [2.638, 7.063, 15.519], [-5.594, 6.232, 15.526], [-6.353, 9.623, 15.561], [0.043, 7.97, 15.597], [-1.28, 4.153, 16.421], [-2.106, 7.332, 16.452], [-2.9, 10.568, 16.402], [-3.719, 13.71, 16.401], [-0.494, 0.993, 16.442], [0.283, 9.779, 17.102], [-4.483, 4.92, 17.105], [-5.329, 8.131, 17.074], [-6.071, 11.38, 17.107], [1.113, 6.532, 17.109], [-1.57, 2.375, 17.998], [-2.362, 5.544, 17.996], [-3.18, 8.755, 17.992], [-3.956, 11.958, 17.99], [3.241, 7.146, 17.996], [-1.398, 11.021, 18.055], [-2.184, 14.192, 18.045], [-6.976, 9.435, 18.066], [0.234, 4.607, 18.049], [-0.572, 7.814, 18.072], [-3.262, 3.621, 18.974], [-4.065, 6.812, 18.95], [-4.852, 10.017, 18.964], [2.358, 5.212, 18.972], [1.558, 8.429, 18.958], [-1.658, 9.227, 19.619], [-2.458, 12.426, 19.646], [-7.249, 7.61, 19.62], [-0.05, 2.813, 19.64], [-0.85, 6.019, 19.634], [1.828, 10.215, 20.529], [-2.988, 5.426, 20.541], [-3.787, 8.597, 20.528], [-4.58, 11.8, 20.533], [2.621, 7.008, 20.52], [-0.768, 11.17, 20.601], [-5.568, 6.353, 20.606], [-6.366, 9.535, 20.6], [0.827, 4.747, 20.594], [0.031, 7.969, 20.582], [-1.317, 4.156, 21.505], [-2.09, 7.365, 21.49], [-2.884, 10.52, 21.49], [-3.699, 13.75, 21.516], [-0.484, 0.946, 21.497], [0.318, 9.755, 22.151], [-4.494, 4.96, 22.194], [-5.283, 8.152, 22.19], [-6.119, 11.31, 22.158], [1.061, 6.556, 22.144]]}, "structure_relaxed_in_r2scan": {"lattice_angstrom": [[4.002, 8.005, 0.0], [-8.005, 8.005, 0.0], [-2.129, -2.07, 38.67]], "species": ["Ni", "Ni", "Ni", "Ni", "Ni", "Ni", "Ni", "Ni", "Ni", "Ni", "Si", "Si", "Si", "Si", "Si", "Si", "Si", "Si", "Si", "Si", "Ni", "Ni", "Ni", "Ni", "Ni", "Ni", "Ni", "Ni", "Ni", "Ni", "Be", "Te", "Te", "Te", "Te", "Te", "Te", "Be", "Be", "Be", "Be", "Be", "Te", "Te", "Te", "Te", "Te", "Te", "Be", "Be", "Be", "Be", "Be", "Be", "Te", "Te", "Te", "Te", "Te", "Te", "Be", "Be", "Be", "Be", "Be", "Be", "Te", "Te", "Te", "Te", "Te", "Te", "Be", "Be", "Be", "Be", "Be", "Be", "Te", "Te", "Te", "Te", "Te", "Te", "Be", "Be", "Be", "Be", "Be", "Be", "Te", "Te", "Te", "Te", "Te", "Te", "Be", "Be", "Be", "Be", "Be", "Be", "Te", "Te", "Te", "Te", "Te", "Te", "Be", "Be", "Be", "Be", "Be", "Be", "Te", "Te", "Te", "Te", "Te", "Te", "Be", "Be", "Be", "Be", "Be", "Te", "Te", "Te", "Te", "Te", "Te", "Ni", "Ni", "Ni", "Ni", "Ni", "Ni", "Ni", "Ni", "Ni", "Si", "Be", "Si", "Si", "Si", "Si", "Si", "Si", "Si", "Si", "Si", "Ni", "Ni", "Ni", "Ni", "Ni", "Ni", "Ni", "Ni", "Ni", "Ni", "Si", "Si", "Si", "Si", "Si", "Si", "Si", "Si", "Si", "Si", "Ni", "Ni", "Ni", "Ni", "Ni", "Ni", "Ni", "Ni", "Ni", "Ni", "Si", "Si", "Si", "Si", "Si", "Si", "Si", "Si", "Si", "Si", "Ni", "Ni", "Ni", "Ni", "Ni", "Ni", "Ni", "Ni", "Ni", "Ni", "Si", "Si", "Si", "Si", "Si", "Si", "Si", "Si", "Si", "Si"], "cartesian_positions_angstrom": [[-5.841, 5.926, -15.613], [-6.668, 9.248, -15.64], [-1.003, 10.836, -15.59], [0.559, 4.428, -15.572], [-0.22, 7.67, -15.586], [-3.244, 5.054, -15.564], [2.345, 6.643, -15.567], [1.509, 9.921, -15.508], [-4.069, 8.354, -15.508], [-4.86, 11.441, -15.481], [-3.503, 15.25, -14.745], [-0.358, 2.479, -14.652], [-2.692, 12.046, -14.549], [-1.958, 8.882, -14.57], [-1.055, 5.76, -14.544], [-4.297, 6.459, -14.059], [1.356, 8.094, -13.951], [0.517, 11.363, -13.85], [1.994, 4.858, -13.847], [-5.213, 9.717, -13.857], [-7.325, 8.908, -13.248], [-2.489, 13.969, -13.165], [2.979, 6.801, -13.189], [-1.609, 10.609, -13.154], [-0.09, 4.169, -13.087], [-0.733, 7.675, -13.086], [-2.639, 5.32, -13.072], [-1.822, 2.014, -13.022], [-4.264, 11.72, -12.995], [-3.523, 8.274, -12.992], [-5.58, 7.861, -12.508], [-0.032, 9.686, -11.431], [-0.21, 5.956, -11.322], [-4.253, 6.007, -11.29], [0.144, 2.239, -11.278], [-4.114, 13.646, -11.248], [-3.845, 10.035, -11.181], [2.056, 9.984, -9.994], [1.846, 6.002, -9.91], [-2.118, 5.977, -9.856], [-5.884, 10.033, -9.717], [-1.91, 10.037, -9.703], [2.004, 8.011, -8.552], [-6.027, 7.974, -8.546], [-2.069, 3.953, -8.52], [-1.958, 12.058, -8.49], [2.005, 4.054, -8.436], [-2.033, 7.965, -8.453], [-7.961, 8.022, -7.105], [-0.034, 3.989, -7.075], [-3.925, 12.018, -7.06], [0.003, 7.997, -7.079], [-4.086, 8.019, -7.071], [-0.05, 11.977, -7.046], [-0.013, 2.0, -5.666], [-0.004, 5.996, -5.672], [0.002, 9.983, -5.649], [-4.003, 6.001, -5.66], [-4.008, 10.011, -5.653], [-3.995, 14.029, -5.665], [-2.001, 14.008, -4.245], [-6.004, 10.006, -4.245], [2.001, 6.004, -4.245], [-2.001, 2.001, -4.245], [-2.001, 6.004, -4.245], [-2.001, 10.006, -4.245], [-6.004, 8.005, -2.83], [-6.004, 12.007, -2.83], [2.001, 8.005, -2.83], [-2.001, 4.002, -2.83], [-2.001, 8.005, -2.83], [-2.001, 12.007, -2.83], [-4.002, 4.002, -1.415], [-4.002, 8.005, -1.415], [-4.002, 12.007, -1.415], [0.0, 0.0, -1.415], [0.0, 4.002, -1.415], [0.0, 8.005, -1.415], [-4.002, 6.004, 0.0], [-4.002, 10.006, 0.0], [-4.002, 14.008, 0.0], [0.0, 2.001, 0.0], [0.0, 6.004, 0.0], [0.0, 10.006, 0.0], [-2.001, 2.001, 1.415], [-2.001, 6.004, 1.415], [-2.001, 10.006, 1.415], [-6.004, 6.004, 1.415], [-6.004, 10.006, 1.415], [2.001, 6.004, 1.415], [-2.001, 4.002, 2.83], [-2.001, 8.005, 2.83], [-2.001, 12.007, 2.83], [-6.004, 8.005, 2.83], [-6.004, 12.007, 2.83], [2.001, 8.005, 2.83], [0.0, 0.0, 4.245], [0.0, 4.002, 4.245], [0.0, 8.005, 4.245], [-4.002, 4.002, 4.245], [-4.002, 8.005, 4.245], [-4.002, 12.007, 4.245], [-0.009, 1.994, 5.67], [0.002, 6.007, 5.643], [-0.009, 9.998, 5.652], [-3.994, 6.013, 5.646], [-4.008, 10.011, 5.67], [-3.987, 14.012, 5.674], [-1.995, 6.026, 7.04], [1.977, 9.985, 7.063], [1.988, 5.932, 7.064], [-1.997, 10.052, 7.082], [-5.962, 5.972, 7.087], [-6.017, 10.083, 7.098], [-2.002, 4.03, 8.438], [-2.014, 12.005, 8.501], [1.942, 7.944, 8.483], [-5.954, 8.031, 8.489], [-1.992, 8.02, 8.519], [-5.939, 12.035, 8.537], [-0.004, 11.974, 9.758], [0.018, 4.032, 9.749], [-4.022, 15.967, 9.764], [-3.96, 8.034, 9.956], [-0.038, 7.872, 9.988], [0.091, 1.975, 11.057], [-4.008, 13.946, 11.261], [-3.388, 10.226, 11.27], [-4.235, 5.984, 11.292], [0.313, 10.044, 11.318], [-0.193, 5.893, 11.43], [-1.642, 2.164, 12.904], [-4.15, 11.942, 12.944], [-2.35, 5.688, 12.962], [-1.442, 10.793, 12.987], [-6.184, 6.249, 13.036], [-3.131, 8.479, 13.001], [3.341, 7.428, 13.089], [-0.582, 7.759, 13.126], [-7.006, 9.485, 13.219], [-4.807, 9.787, 13.692], [-6.23, 11.474, 13.769], [-3.221, 3.638, 13.738], [2.538, 5.513, 13.929], [1.489, 8.348, 13.875], [-4.078, 6.76, 13.973], [-2.456, 12.367, 14.399], [-1.673, 9.162, 14.554], [-0.219, 2.804, 14.563], [-0.858, 6.025, 14.589], [-7.129, 7.664, 14.635], [0.845, 4.725, 15.405], [1.747, 10.211, 15.431], [-4.579, 11.751, 15.408], [-2.992, 5.342, 15.447], [-0.759, 11.15, 15.449], [-3.811, 8.641, 15.489], [2.64, 7.107, 15.534], [-5.585, 6.229, 15.529], [-6.354, 9.662, 15.552], [0.038, 7.968, 15.571], [-1.296, 4.134, 16.421], [-2.134, 7.332, 16.436], [-2.891, 10.552, 16.396], [-3.737, 13.706, 16.38], [-0.492, 1.001, 16.443], [0.279, 9.764, 17.117], [-4.49, 4.909, 17.11], [-5.344, 8.137, 17.084], [-6.067, 11.383, 17.122], [1.111, 6.531, 17.115], [-1.568, 2.367, 18.001], [-2.356, 5.547, 17.99], [-3.171, 8.744, 17.996], [-3.94, 11.96, 17.988], [3.252, 7.144, 18.002], [-1.405, 11.014, 18.052], [-2.2, 14.188, 18.026], [-6.987, 9.443, 18.062], [0.216, 4.608, 18.046], [-0.588, 7.806, 18.051], [-3.256, 3.627, 18.97], [-4.063, 6.806, 18.943], [-4.84, 10.021, 18.962], [2.365, 5.21, 18.962], [1.565, 8.418, 18.956], [-1.646, 9.222, 19.629], [-2.457, 12.433, 19.653], [-7.246, 7.605, 19.63], [-0.045, 2.812, 19.654], [-0.842, 6.016, 19.643], [1.811, 10.215, 20.554], [-2.997, 5.426, 20.56], [-3.79, 8.592, 20.53], [-4.595, 11.807, 20.558], [2.603, 7.006, 20.541], [-0.761, 11.174, 20.606], [-5.561, 6.358, 20.61], [-6.353, 9.528, 20.605], [0.842, 4.743, 20.6], [0.042, 7.967, 20.592], [-1.317, 4.144, 21.498], [-2.09, 7.363, 21.488], [-2.889, 10.526, 21.468], [-3.704, 13.749, 21.516], [-0.493, 0.945, 21.498], [0.299, 9.755, 22.17], [-4.513, 4.958, 22.203], [-5.277, 8.165, 22.199], [-6.123, 11.286, 22.178], [1.049, 6.552, 22.162]]}}, {"contact_face": "(100)", "contact_strains_percent": [6.9, -3.6], "area_angstrom2": 96.1, "formula": "Be48Ni70Si60Te54", "electron_barrier_eV": 2.01, "hole_barrier_eV": 0.4, "interface_energy_J_per_m2": 1.68, "rough_electron_barriers_at_the_semiconductors_upper_and_lower_faces_from_the_field_in_its_middle_eV": [2.65, 1.37], "k_mesh": [4, 4, 1], "largest_force_eV_per_angstrom": 0.084, "relaxation_settled": true, "thickest_mixed_layer_angstrom": 0.4, "contact_atoms": 130, "contact_atoms_over_3.6_angstrom_from_the_semiconductors": 94, "structure_from_the_learned_potential": {"lattice_angstrom": [[4.002, 8.005, 0.0], [-8.005, 8.005, 0.0], [-2.187, 4.873, 41.208]], "species": ["Ni", "Ni", "Ni", "Ni", "Ni", "Ni", "Ni", "Ni", "Ni", "Ni", "Si", "Si", "Si", "Si", "Si", "Si", "Si", "Si", "Si", "Si", "Ni", "Ni", "Ni", "Ni", "Ni", "Ni", "Ni", "Ni", "Ni", "Ni", "Te", "Te", "Te", "Te", "Te", "Te", "Be", "Be", "Be", "Be", "Be", "Be", "Te", "Te", "Te", "Te", "Te", "Te", "Be", "Be", "Be", "Be", "Be", "Be", "Te", "Te", "Te", "Te", "Te", "Te", "Be", "Be", "Be", "Be", "Be", "Be", "Te", "Te", "Te", "Te", "Te", "Te", "Be", "Be", "Be", "Be", "Be", "Be", "Te", "Te", "Te", "Te", "Te", "Te", "Be", "Be", "Be", "Be", "Be", "Be", "Te", "Te", "Te", "Te", "Te", "Te", "Be", "Be", "Be", "Be", "Be", "Be", "Te", "Te", "Te", "Te", "Te", "Te", "Be", "Be", "Be", "Be", "Be", "Be", "Te", "Te", "Te", "Te", "Te", "Te", "Be", "Be", "Be", "Be", "Te", "Te", "Te", "Te", "Te", "Te", "Be", "Ni", "Ni", "Ni", "Ni", "Ni", "Ni", "Ni", "Ni", "Ni", "Be", "Ni", "Si", "Si", "Si", "Si", "Si", "Si", "Si", "Si", "Si", "Si", "Ni", "Ni", "Ni", "Ni", "Ni", "Ni", "Ni", "Ni", "Ni", "Ni", "Si", "Si", "Si", "Si", "Si", "Si", "Si", "Si", "Si", "Si", "Ni", "Ni", "Ni", "Ni", "Ni", "Ni", "Ni", "Ni", "Ni", "Ni", "Si", "Si", "Si", "Si", "Si", "Si", "Si", "Si", "Si", "Si", "Ni", "Ni", "Ni", "Ni", "Ni", "Ni", "Ni", "Ni", "Ni", "Ni", "Si", "Si", "Si", "Si", "Si", "Si", "Si", "Si", "Si", "Si", "Ni", "Ni", "Ni", "Ni", "Ni", "Ni", "Ni", "Ni", "Ni", "Ni", "Si", "Si", "Si", "Si", "Si", "Si", "Si", "Si", "Si", "Si"], "cartesian_positions_angstrom": [[-7.067, 7.278, -15.749], [1.747, 5.769, -15.676], [-3.826, 8.915, -15.672], [-0.683, 10.575, -15.578], [-1.387, 4.175, -15.575], [-6.336, 9.91, -15.567], [-3.895, 5.129, -15.555], [2.52, 8.34, -15.554], [-3.164, 11.519, -15.505], [-0.702, 6.771, -15.472], [1.548, 10.276, -14.883], [-4.966, 7.157, -14.792], [0.735, 3.934, -14.707], [-4.229, 13.497, -14.707], [-1.787, 8.75, -14.632], [-4.533, 10.274, -14.036], [1.179, 7.201, -13.973], [-1.497, 12.088, -13.951], [-7.66, 8.589, -13.978], [-2.033, 5.619, -13.849], [-3.352, 3.548, -13.386], [-2.707, 14.597, -13.404], [-4.2, 5.79, -13.272], [1.962, 5.161, -13.222], [-6.591, 10.46, -13.182], [-3.693, 8.272, -13.119], [2.263, 9.085, -13.129], [-0.808, 3.819, -13.016], [-3.629, 12.11, -13.027], [-0.862, 7.571, -13.0], [0.01, 9.79, -11.624], [-0.098, 5.764, -11.407], [-3.83, 10.122, -11.358], [-3.962, 13.986, -11.315], [-0.143, 1.988, -11.266], [-3.999, 6.458, -11.034], [1.958, 5.975, -10.003], [-5.952, 10.002, -9.996], [-1.835, 10.01, -9.938], [1.8, 9.936, -9.919], [-1.981, 5.992, -9.819], [-2.036, 14.054, -9.799], [1.995, 3.99, -8.56], [1.975, 7.956, -8.526], [-1.951, 11.991, -8.502], [-2.054, 3.951, -8.5], [-1.921, 8.036, -8.473], [-6.029, 8.073, -8.458], [-3.996, 11.997, -7.111], [-0.015, 3.976, -7.106], [-3.982, 8.033, -7.08], [3.974, 8.023, -7.068], [0.03, 7.999, -7.032], [0.002, 12.007, -7.032], [-0.012, 2.004, -5.664], [0.0, 5.976, -5.674], [0.009, 10.001, -5.642], [-3.999, 6.024, -5.668], [-3.999, 10.021, -5.67], [-4.003, 14.0, -5.691], [-2.001, 14.008, -4.245], [-6.004, 10.006, -4.245], [2.001, 6.004, -4.245], [-2.001, 2.001, -4.245], [-2.001, 6.004, -4.245], [-2.001, 10.006, -4.245], [-6.004, 8.005, -2.83], [-6.004, 12.007, -2.83], [2.001, 8.005, -2.83], [-2.001, 4.002, -2.83], [-2.001, 8.005, -2.83], [-2.001, 12.007, -2.83], [-4.002, 4.002, -1.415], [-4.002, 8.005, -1.415], [-4.002, 12.007, -1.415], [0.0, 0.0, -1.415], [0.0, 4.002, -1.415], [0.0, 8.005, -1.415], [-4.002, 6.004, 0.0], [-4.002, 10.006, 0.0], [-4.002, 14.008, 0.0], [0.0, 2.001, 0.0], [0.0, 6.004, 0.0], [0.0, 10.006, 0.0], [-2.001, 2.001, 1.415], [-2.001, 6.004, 1.415], [-2.001, 10.006, 1.415], [-6.004, 6.004, 1.415], [-6.004, 10.006, 1.415], [2.001, 6.004, 1.415], [-2.001, 4.002, 2.83], [-2.001, 8.005, 2.83], [-2.001, 12.007, 2.83], [-6.004, 8.005, 2.83], [-6.004, 12.007, 2.83], [2.001, 8.005, 2.83], [0.0, 0.0, 4.245], [0.0, 4.002, 4.245], [0.0, 8.005, 4.245], [-4.002, 4.002, 4.245], [-4.002, 8.005, 4.245], [-4.002, 12.007, 4.245], [0.008, 2.009, 5.671], [0.011, 5.991, 5.642], [0.007, 10.004, 5.655], [-4.022, 6.007, 5.639], [-4.012, 10.001, 5.67], [-4.008, 14.008, 5.634], [-2.005, 5.978, 7.061], [-6.036, 6.111, 7.07], [2.018, 5.892, 7.074], [-1.992, 9.931, 7.08], [-2.004, 2.098, 7.1], [-6.008, 9.997, 7.165], [-1.974, 12.057, 8.405], [2.023, 7.97, 8.41], [-2.128, 7.928, 8.469], [-1.904, 4.062, 8.554], [1.952, 3.975, 8.584], [-5.952, 8.007, 8.601], [-0.063, 8.07, 9.566], [-3.971, 11.951, 9.71], [-3.936, 4.16, 9.736], [-3.998, 15.992, 9.782], [-0.408, 10.07, 10.85], [-3.977, 13.893, 11.269], [-0.171, 1.85, 11.466], [0.076, 6.161, 11.488], [-4.24, 10.162, 11.668], [-4.13, 5.905, 11.866], [0.936, 8.375, 12.064], [2.204, 5.414, 13.005], [-3.334, 8.169, 13.087], [-0.729, 3.59, 13.152], [-6.367, 6.628, 13.136], [-3.419, 12.094, 13.125], [-6.334, 10.528, 13.152], [-0.14, 9.834, 13.257], [-1.915, 5.812, 13.275], [2.414, 9.177, 13.402], [-0.979, 7.776, 13.423], [-0.948, 12.147, 13.528], [-2.321, 10.152, 13.853], [3.409, 7.192, 13.924], [-2.828, 3.605, 13.977], [-5.448, 8.573, 13.992], [0.285, 5.317, 14.152], [-5.111, 11.906, 14.616], [-0.073, 2.248, 14.812], [0.695, 8.596, 14.864], [-1.898, 13.459, 14.96], [-2.721, 7.047, 14.945], [2.019, 5.903, 15.545], [-6.816, 7.427, 15.564], [-3.638, 9.018, 15.553], [-0.436, 10.6, 15.583], [-1.2, 4.226, 15.584], [-2.994, 11.575, 15.625], [-0.524, 6.83, 15.64], [-6.022, 10.044, 15.67], [-3.693, 5.12, 15.712], [2.782, 8.462, 15.772], [-4.694, 7.153, 16.526], [0.943, 4.014, 16.526], [-1.523, 8.792, 16.518], [-3.929, 13.585, 16.509], [-2.312, 2.418, 16.537], [-7.455, 8.811, 17.269], [-1.908, 5.587, 17.275], [-4.278, 10.378, 17.254], [1.305, 7.221, 17.265], [-1.134, 11.968, 17.257], [-6.517, 6.811, 18.07], [-0.886, 3.624, 18.074], [-3.318, 8.401, 18.078], [2.289, 5.23, 18.068], [-0.121, 10.011, 18.067], [-6.382, 10.62, 18.185], [-0.81, 7.409, 18.188], [-3.23, 12.205, 18.178], [2.414, 9.029, 18.21], [-4.023, 5.78, 18.216], [-5.421, 8.634, 19.023], [0.186, 5.444, 19.013], [-2.234, 10.231, 19.015], [3.39, 7.041, 19.022], [-3.01, 3.817, 19.016], [-0.196, 2.231, 19.746], [-2.619, 7.025, 19.75], [-5.021, 11.843, 19.746], [0.585, 8.633, 19.74], [-1.832, 13.433, 19.748], [-6.806, 7.416, 20.574], [-1.198, 4.198, 20.563], [-3.604, 9.012, 20.574], [2.001, 5.809, 20.567], [-0.417, 10.608, 20.561], [-6.102, 10.022, 20.694], [-0.504, 6.816, 20.686], [-2.917, 11.621, 20.686], [2.694, 8.424, 20.688], [-3.718, 5.212, 20.687], [-4.697, 7.199, 21.517], [0.912, 3.99, 21.519], [-1.498, 8.787, 21.507], [-3.894, 13.604, 21.512], [-2.313, 2.384, 21.506], [-7.505, 8.799, 22.249], [-1.908, 5.583, 22.222], [-4.283, 10.408, 22.248], [1.308, 7.18, 22.239], [-1.103, 12.003, 22.231], [-6.512, 6.83, 23.071], [-0.918, 3.591, 23.034], [-3.296, 8.438, 23.067], [2.312, 5.21, 23.064], [-0.134, 10.02, 23.049], [-6.39, 10.61, 23.186], [-0.809, 7.389, 23.167], [-3.195, 12.236, 23.195], [2.382, 8.997, 23.182], [-4.016, 5.817, 23.184], [-5.401, 8.634, 23.998], [0.185, 5.398, 23.977], [-2.242, 10.263, 24.027], [3.395, 7.033, 24.018], [-3.041, 3.823, 23.961], [-0.204, 2.178, 24.714], [-2.599, 7.063, 24.73], [-4.979, 11.831, 24.758], [0.555, 8.629, 24.707], [-1.857, 13.479, 24.79]]}, "structure_relaxed_in_r2scan": {"lattice_angstrom": [[4.002, 8.005, 0.0], [-8.005, 8.005, 0.0], [-2.176, 4.859, 41.191]], "species": ["Ni", "Ni", "Ni", "Ni", "Ni", "Ni", "Ni", "Ni", "Ni", "Ni", "Si", "Si", "Si", "Si", "Si", "Si", "Si", "Si", "Si", "Si", "Ni", "Ni", "Ni", "Ni", "Ni", "Ni", "Ni", "Ni", "Ni", "Ni", "Te", "Te", "Te", "Te", "Te", "Te", "Be", "Be", "Be", "Be", "Be", "Be", "Te", "Te", "Te", "Te", "Te", "Te", "Be", "Be", "Be", "Be", "Be", "Be", "Te", "Te", "Te", "Te", "Te", "Te", "Be", "Be", "Be", "Be", "Be", "Be", "Te", "Te", "Te", "Te", "Te", "Te", "Be", "Be", "Be", "Be", "Be", "Be", "Te", "Te", "Te", "Te", "Te", "Te", "Be", "Be", "Be", "Be", "Be", "Be", "Te", "Te", "Te", "Te", "Te", "Te", "Be", "Be", "Be", "Be", "Be", "Be", "Te", "Te", "Te", "Te", "Te", "Te", "Be", "Be", "Be", "Be", "Be", "Be", "Te", "Te", "Te", "Te", "Te", "Te", "Be", "Be", "Be", "Be", "Te", "Te", "Te", "Te", "Te", "Te", "Be", "Ni", "Ni", "Ni", "Ni", "Ni", "Ni", "Ni", "Ni", "Ni", "Be", "Ni", "Si", "Si", "Si", "Si", "Si", "Si", "Si", "Si", "Si", "Si", "Ni", "Ni", "Ni", "Ni", "Ni", "Ni", "Ni", "Ni", "Ni", "Ni", "Si", "Si", "Si", "Si", "Si", "Si", "Si", "Si", "Si", "Si", "Ni", "Ni", "Ni", "Ni", "Ni", "Ni", "Ni", "Ni", "Ni", "Ni", "Si", "Si", "Si", "Si", "Si", "Si", "Si", "Si", "Si", "Si", "Ni", "Ni", "Ni", "Ni", "Ni", "Ni", "Ni", "Ni", "Ni", "Ni", "Si", "Si", "Si", "Si", "Si", "Si", "Si", "Si", "Si", "Si", "Ni", "Ni", "Ni", "Ni", "Ni", "Ni", "Ni", "Ni", "Ni", "Ni", "Si", "Si", "Si", "Si", "Si", "Si", "Si", "Si", "Si", "Si"], "cartesian_positions_angstrom": [[-7.084, 7.273, -15.737], [1.754, 5.772, -15.662], [-3.838, 8.922, -15.66], [-0.692, 10.584, -15.57], [-1.391, 4.175, -15.557], [-6.357, 9.9, -15.572], [-3.906, 5.151, -15.554], [2.501, 8.354, -15.542], [-3.173, 11.526, -15.501], [-0.705, 6.788, -15.469], [1.534, 10.285, -14.873], [-4.974, 7.156, -14.796], [0.736, 3.925, -14.694], [-4.228, 13.47, -14.696], [-1.787, 8.759, -14.63], [-4.568, 10.281, -14.029], [1.201, 7.193, -13.949], [-1.499, 12.093, -13.924], [-7.648, 8.556, -13.944], [-2.024, 5.633, -13.832], [-3.336, 3.562, -13.382], [-2.721, 14.56, -13.414], [-4.206, 5.815, -13.268], [1.968, 5.146, -13.213], [-6.609, 10.448, -13.178], [-3.699, 8.285, -13.131], [2.262, 9.095, -13.126], [-0.794, 3.875, -12.998], [-3.624, 12.087, -13.013], [-0.838, 7.573, -13.019], [0.043, 9.782, -11.629], [-0.137, 5.793, -11.373], [-3.796, 10.109, -11.344], [-3.931, 14.006, -11.311], [-0.143, 1.986, -11.273], [-4.005, 6.405, -11.022], [1.96, 5.972, -10.03], [-5.936, 10.01, -10.012], [-1.833, 10.001, -9.925], [1.821, 9.936, -9.909], [-2.0, 5.991, -9.789], [-2.028, 14.041, -9.778], [2.001, 3.992, -8.574], [1.979, 7.951, -8.532], [-1.944, 11.988, -8.491], [-2.058, 3.95, -8.488], [-1.922, 8.033, -8.461], [-6.034, 8.077, -8.468], [-3.999, 11.999, -7.112], [-0.007, 3.975, -7.11], [-3.99, 8.034, -7.079], [3.975, 8.025, -7.072], [0.035, 7.994, -7.035], [0.002, 12.002, -7.021], [-0.011, 2.005, -5.666], [0.002, 5.976, -5.675], [0.01, 9.997, -5.642], [-4.0, 6.022, -5.669], [-4.003, 10.022, -5.671], [-4.001, 14.005, -5.692], [-2.001, 14.008, -4.245], [-6.004, 10.006, -4.245], [2.001, 6.004, -4.245], [-2.001, 2.001, -4.245], [-2.001, 6.004, -4.245], [-2.001, 10.006, -4.245], [-6.004, 8.005, -2.83], [-6.004, 12.007, -2.83], [2.001, 8.005, -2.83], [-2.001, 4.002, -2.83], [-2.001, 8.005, -2.83], [-2.001, 12.007, -2.83], [-4.002, 4.002, -1.415], [-4.002, 8.005, -1.415], [-4.002, 12.007, -1.415], [0.0, 0.0, -1.415], [0.0, 4.002, -1.415], [0.0, 8.005, -1.415], [-4.002, 6.004, 0.0], [-4.002, 10.006, 0.0], [-4.002, 14.008, 0.0], [0.0, 2.001, 0.0], [0.0, 6.004, 0.0], [0.0, 10.006, 0.0], [-2.001, 2.001, 1.415], [-2.001, 6.004, 1.415], [-2.001, 10.006, 1.415], [-6.004, 6.004, 1.415], [-6.004, 10.006, 1.415], [2.001, 6.004, 1.415], [-2.001, 4.002, 2.83], [-2.001, 8.005, 2.83], [-2.001, 12.007, 2.83], [-6.004, 8.005, 2.83], [-6.004, 12.007, 2.83], [2.001, 8.005, 2.83], [0.0, 0.0, 4.245], [0.0, 4.002, 4.245], [0.0, 8.005, 4.245], [-4.002, 4.002, 4.245], [-4.002, 8.005, 4.245], [-4.002, 12.007, 4.245], [0.015, 2.012, 5.671], [0.018, 5.993, 5.646], [0.01, 10.006, 5.654], [-4.01, 6.012, 5.645], [-4.01, 9.998, 5.669], [-4.01, 14.014, 5.631], [-1.988, 5.996, 7.054], [-6.033, 6.121, 7.045], [2.027, 5.904, 7.077], [-1.989, 9.933, 7.066], [-1.997, 2.088, 7.081], [-5.999, 10.008, 7.152], [-1.997, 12.077, 8.378], [2.024, 7.985, 8.426], [-2.101, 7.939, 8.485], [-1.892, 4.061, 8.525], [1.967, 3.983, 8.582], [-5.952, 8.017, 8.582], [-0.037, 8.089, 9.612], [-3.961, 11.971, 9.743], [-3.943, 4.079, 9.627], [-3.991, 15.972, 9.773], [-0.485, 10.113, 10.872], [-3.936, 13.926, 11.281], [-0.166, 1.85, 11.508], [0.076, 6.153, 11.507], [-4.212, 10.094, 11.605], [-4.085, 5.859, 11.942], [0.876, 8.419, 11.994], [2.24, 5.464, 13.028], [-3.402, 8.125, 13.124], [-0.759, 3.58, 13.165], [-6.338, 6.63, 13.151], [-3.478, 12.003, 13.083], [-6.311, 10.53, 13.16], [-0.124, 9.843, 13.272], [-1.888, 5.822, 13.299], [2.384, 9.147, 13.414], [-0.992, 7.814, 13.402], [-1.042, 12.109, 13.583], [-2.333, 10.109, 13.833], [3.418, 7.218, 13.911], [-2.873, 3.664, 13.932], [-5.474, 8.586, 13.99], [0.307, 5.295, 14.142], [-5.104, 11.915, 14.619], [-0.087, 2.228, 14.779], [0.669, 8.6, 14.866], [-1.888, 13.489, 14.981], [-2.714, 7.054, 14.95], [2.024, 5.893, 15.555], [-6.834, 7.432, 15.574], [-3.644, 9.022, 15.562], [-0.415, 10.605, 15.604], [-1.202, 4.206, 15.565], [-2.97, 11.589, 15.623], [-0.521, 6.83, 15.633], [-6.05, 10.04, 15.685], [-3.695, 5.138, 15.729], [2.766, 8.46, 15.778], [-4.691, 7.155, 16.524], [0.94, 4.006, 16.515], [-1.518, 8.791, 16.5], [-3.924, 13.578, 16.5], [-2.29, 2.41, 16.521], [-7.469, 8.806, 17.29], [-1.896, 5.569, 17.269], [-4.272, 10.397, 17.249], [1.303, 7.209, 17.265], [-1.099, 11.979, 17.274], [-6.513, 6.81, 18.075], [-0.891, 3.613, 18.071], [-3.32, 8.41, 18.071], [2.291, 5.221, 18.063], [-0.115, 10.014, 18.061], [-6.378, 10.623, 18.178], [-0.81, 7.402, 18.175], [-3.203, 12.219, 18.172], [2.408, 9.02, 18.201], [-4.006, 5.796, 18.225], [-5.422, 8.634, 19.019], [0.181, 5.437, 19.004], [-2.239, 10.236, 19.001], [3.39, 7.035, 19.015], [-3.01, 3.83, 19.013], [-0.199, 2.228, 19.742], [-2.622, 7.034, 19.746], [-5.015, 11.84, 19.742], [0.583, 8.631, 19.736], [-1.825, 13.434, 19.75], [-6.802, 7.408, 20.578], [-1.198, 4.193, 20.569], [-3.605, 9.015, 20.567], [1.997, 5.799, 20.563], [-0.416, 10.605, 20.549], [-6.1, 10.018, 20.689], [-0.507, 6.813, 20.676], [-2.917, 11.615, 20.681], [2.693, 8.417, 20.675], [-3.72, 5.214, 20.681], [-4.695, 7.2, 21.514], [0.908, 3.978, 21.513], [-1.5, 8.783, 21.494], [-3.894, 13.594, 21.512], [-2.311, 2.376, 21.5], [-7.506, 8.793, 22.243], [-1.904, 5.578, 22.224], [-4.28, 10.402, 22.252], [1.309, 7.172, 22.236], [-1.095, 11.996, 22.232], [-6.516, 6.826, 23.072], [-0.928, 3.581, 23.04], [-3.3, 8.432, 23.074], [2.301, 5.2, 23.063], [-0.138, 10.003, 23.042], [-6.393, 10.602, 23.185], [-0.805, 7.391, 23.158], [-3.192, 12.23, 23.196], [2.381, 8.99, 23.176], [-4.008, 5.815, 23.174], [-5.412, 8.635, 23.988], [0.177, 5.387, 23.958], [-2.236, 10.259, 24.018], [3.388, 7.024, 24.0], [-3.05, 3.818, 23.946], [-0.212, 2.175, 24.715], [-2.609, 7.06, 24.725], [-4.979, 11.836, 24.756], [0.549, 8.621, 24.706], [-1.857, 13.483, 24.784]]}}], "notes_on_the_results": {"notes": ["in cells 1, 2 and 3 the two interfaces together are rich in the semiconductor's anions, as the search could choose among a face's endings and add atoms; a real contact with fewer to draw on could have another barrier", "the chemical potentials given are in the middle of the range that the two crystals allow; the search could add or remove atoms at those, as if from a reservoir, and the interface energy includes what that gained; had the two crystals been their only source, with pure elements left over, the same cells would give about 2.3 J/m², or less if those elements reacted in turn", "at hole barriers under 0.00 eV the Fermi level is inside r²SCAN's own valence band, whose holes may hold the barrier up"]}, "run_times": ["structure search with the learned potential PET-MAD, 6 runs (185 to 233 atoms): 886 to 1,224 s each on 16 vCPUs (AMD EPYC).", "r²SCAN relaxation in our DFT code, 3 runs (211 to 232 atoms): 306 to 372 s each on 16 vCPUs (AMD EPYC).", "r²SCAN single point in our DFT code (232 atoms): 926 s on 60 vCPUs (AMD EPYC).", "r²SCAN single point in our DFT code, 2 runs (211 to 232 atoms): 254 to 315 s each on 60 vCPUs (AMD EPYC)."]}